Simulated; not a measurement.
{"property": "binding energies and charge levels of a defect pair", "host": "quartz-type GeO₂", "formula": "GeO2", "space_group": "P3_121", "defect": "Hf on a site of Ge next to N on a site of O", "symbol": "Hf_Ge–N_O", "method": "The defects' values and the gaps are calculated by DFT, and not measured. The main ones are the hybrid HSE06's, with PBE0's and r²SCAN's beside them where those were obtained. The program is the DFT code, a plane-wave PAW code, at 420 eV, with one mean-value k-point in each supercell. In every functional the cell is held at r²SCAN's lattice, and the host's sites and the distances between them are r²SCAN's. At each charge r²SCAN relaxed many starts in the small cell (sites, bonds made or broken, spins and random moves), and the best of those in the main cell. HSE06 then relaxed the best few at the charges that might be stable, with further starts where a carrier might settle on one atom. PBE0, whose gap is wider, relaxed HSE06's lowest states again. Charged cells have Kumagai and Oba's correction (Phys. Rev. B 89, 195205), by our own code, with the static permittivity. Band edges are the perfect crystal's in the same functional, a hybrid's from a coarse mesh plus r²SCAN's change to a fine one, and they aren't shifted to the measured gap. As a check of the size, r²SCAN's lowest structures were relaxed again in the large cell. There is no spin–orbit coupling, dispersion term or vibrational energy. Each run's spin is collinear and fixed. Open shells with no net spin were tried only on dangling bonds in a covalent crystal, or where some moments had turned over by themselves. Holes on separate anions were mostly tried only with parallel spins, so their net spin is undecided.", "known_error": "Against 60 measured levels of pairs, most of them in Si and none a deep one in an oxide, this method's HSE06 missed by 0.09 eV on average and by at most 0.42, so close levels or spins may be in the wrong order, and 14 of the 60 came out metastable or at or beyond a band's edge. Against 18 measured binding energies HSE06 missed by 0.21 eV on average and by at most 0.74, nearly always binding too strongly. Other functionals' values weren't checked against measurements. Levels in wide-gap oxides and nitrides are probably less sure, since they move with the share of exact exchange. The large cell moved about 95% of r²SCAN's levels and bindings by 0.09 eV or less, though it tends to move a layered host's further. Searching 61 defects again, with three times the random moves, found a lower state in HSE06 for 5 of them, by 0.2 to 0.5 eV, and at 7 of 183 stable charges.", "definitions": "The two parts are nearest neighbours of their kinds of site, and an interstitial lies beside its partner or on an atom beside it. A binding energy is the separate parts' energy less the pair's, so it's positive where they attract. At a fixed charge the parts share it in the cheapest way that their counted states allow, which may leave a hole (h⁺) or an electron (e⁻) to the crystal. At a given Fermi level each has its own stable charge, and electrons come and go at that level. A neutral defect is the lowest of its neutral state and its charged ones with their carriers given to the crystal, at the band's edge or self-trapped. Each charge has the lowest sites, shape and spin that were found for it, so a level may join states on unlike sites. Levels are thermodynamic. Stable charges, structures and unlabelled values are HSE06's. A level at or just beyond an edge is of a localised state, and may lie inside the real gap, above all where HSE06's is too narrow. Another functional's values are for the same charges, from its own valence band, and may lie outside its own gap. They're left out where no such state was obtained in it, or its lowest isn't counted. A state isn't counted if a carrier has over 30% of its weight spread on the far half of the atoms, so shallow, hydrogen-like levels are missing, and such a donor or acceptor shows as charged across the gap. Nor is one in which the host breaks down at an extreme charge, by joining its anions with more holes than the parts bring or by further atoms leaving their sites, though most that have a milder charge's shape do count, as do most pairs with v_O at +2. Such states weren't searched in full. A state's energy is its cell's less the perfect cell's, with its electrons exchanged at the valence band's top and no reservoir for its atoms. Its nearest atoms are in Å from its middle. An atom's moment is the spin in its share of the cell, which can be a neighbour's dangling bond's. A small v is a vacancy.", "notes_with_values_in_HSE06_unless_they_name_another_method": ["Some of these results are doubtful; see the notes after them."], "band_gap_eV": {"HSE06": 5.47, "PBE0": 6.21, "r2SCAN": 4.22}, "binding_energies": {"at_fixed_charge": [{"reaction": "Hf_Ge(0) + N_O(+2) → Hf_Ge–N_O(+2)", "doubt": "Undecided, since in HSE06 it would move by -0.5 eV with the rearranged states that aren't counted.", "binding_eV": {"HSE06": 0.76, "PBE0": 0.77, "r2SCAN": 0.78, "r2SCAN_in_the_large_cell": 0.84}}, {"reaction": "Hf_Ge(0) + N_O(+1) → Hf_Ge–N_O(+1)", "binding_eV": {"HSE06": 0.24, "PBE0": 0.24, "r2SCAN": 0.2, "r2SCAN_in_the_large_cell": 0.2}}, {"reaction": "Hf_Ge(0) + N_O(0) → Hf_Ge–N_O(0)", "binding_eV": {"HSE06": -0.51, "PBE0": -0.52, "r2SCAN": -0.52, "r2SCAN_in_the_large_cell": -0.52}}, {"reaction": "Hf_Ge(0) + N_O(-1) → Hf_Ge–N_O(-1)", "binding_eV": {"HSE06": -0.62, "PBE0": -0.62, "r2SCAN": -0.61, "r2SCAN_in_the_large_cell": -0.62}}], "by_fermi_level_in_HSE06": [{"fermi_level": "the host's own trapped hole's", "reaction": "Hf_Ge(+1) + N_O(+2) + e⁻ → Hf_Ge–N_O(+2)", "binding_eV": {"HSE06": 0.59}}, {"fermi_level": "mid-gap", "reaction": "Hf_Ge(0) + N_O(0) → Hf_Ge–N_O(0)", "binding_eV": {"HSE06": -0.51}}, {"fermi_level": "the conduction band's bottom", "reaction": "Hf_Ge(0) + N_O(-1) → Hf_Ge–N_O(-1)", "binding_eV": {"HSE06": -0.62}}], "between_neutral_defects_in_HSE06": {"binding_eV": {"HSE06": -0.51}, "with_their_carriers_in_the_crystal": []}, "further_apart_in_r2SCAN": {"charge": -1, "about": "Some pairings beyond nearest neighbours, on the nearest pair's kinds of site, each relaxed once at its spin, with no search. A negative energy means that it's bound more strongly.", "pairings": [{"sites_apart_Å": 3.39, "energy_above_the_nearest_pair_eV": {"r2SCAN": -0.75}}, {"sites_apart_Å": 3.42, "energy_above_the_nearest_pair_eV": {"r2SCAN": -1.19}}, {"sites_apart_Å": 3.63, "energy_above_the_nearest_pair_eV": {"r2SCAN": -0.63}}, {"sites_apart_Å": 4.08, "energy_above_the_nearest_pair_eV": {"r2SCAN": -0.57}}]}}, "stable_charges_in_HSE06": [2, 1, 0, -1], "charge_transition_levels": [{"transition": "(+2/+1)", "above_valence_band_eV": {"HSE06": 1.67, "PBE0": 2.06, "r2SCAN": 0.74, "r2SCAN_in_the_large_cell": 0.83}, "below_conduction_band_in_HSE06_eV": 3.79}, {"transition": "(+1/0)", "above_valence_band_eV": {"HSE06": 2.17, "PBE0": 2.57, "r2SCAN": 1.29, "r2SCAN_in_the_large_cell": 1.3}, "below_conduction_band_in_HSE06_eV": 3.3}, {"transition": "(0/-1)", "above_valence_band_eV": {"HSE06": 3.61, "PBE0": 4.02, "r2SCAN": 2.72, "r2SCAN_in_the_large_cell": 2.73}, "below_conduction_band_in_HSE06_eV": 1.85}], "parts_alone": {"Hf_Ge": {"stable_charges_in_HSE06": [1, 0], "charge_transition_levels": [{"transition": "(+1/0)", "above_valence_band_eV": {"HSE06": 0.19, "PBE0": 0.59}, "below_conduction_band_in_HSE06_eV": 5.27}]}, "N_O": {"stable_charges_in_HSE06": [2, 1, 0, -1], "charge_transition_levels": [{"transition": "(+2/+1)", "above_valence_band_eV": {"HSE06": 1.15, "PBE0": 1.54, "r2SCAN": 0.15, "r2SCAN_in_the_large_cell": 0.19}, "below_conduction_band_in_HSE06_eV": 4.32}, {"transition": "(+1/0)", "above_valence_band_eV": {"HSE06": 1.42, "PBE0": 1.81, "r2SCAN": 0.58, "r2SCAN_in_the_large_cell": 0.58}, "below_conduction_band_in_HSE06_eV": 4.05}, {"transition": "(0/-1)", "above_valence_band_eV": {"HSE06": 3.51, "PBE0": 3.91, "r2SCAN": 2.62, "r2SCAN_in_the_large_cell": 2.63}, "below_conduction_band_in_HSE06_eV": 1.96}]}}, "states": [{"method": "HSE06", "charge": 2, "stable_for_fermi_levels_eV": [0.0, 1.67], "net_spin_μB": 1, "structure": "One Hf lies between the sites, with 6 O at 1.87 to 2.80 Å and 1 N at 2.30 Å. One N lies between the sites, with 1 O at 1.38 Å, 1 Ge at 1.98 Å and 1 Hf at 2.30 Å. A 2-fold site of O is empty, 3.11 Å from the Hf and 1.26 Å from the N. A 4-fold site of Ge is empty, 1.40 Å from the Hf and 1.13 Å from the N. The two empty sites are 1.75 Å apart. Those two atoms are 2.30 Å apart. Its largest moments, in μB, are 0.81 on N and 0.14 on O.", "energy_eV": {"HSE06": -11248.094}, "of_which_Kumagai_Oba_correction_eV": 1.426, "nearest_atoms": ["Hf 1.09 0.63 1.10", "N -0.69 0.22 -0.30", "O -0.85 1.30 0.54", "Ge -2.28 -0.24 -1.39", "O 0.46 -1.00 1.88", "O 2.24 0.14 -0.29", "O 2.65 0.50 2.63", "O -2.57 -1.86 -1.98"], "next_state_found": {"method": "HSE06", "higher_by_eV": {"HSE06": 0.42}, "net_spin_μB": 1, "structure": "One O lies between the sites, with 1 N at 1.32 Å and 1 Ge at 1.95 Å. One Hf lies between the sites, with 5 O at 1.87 to 2.70 Å and 1 N at 2.31 Å. One N lies 0.70 Å from a 2-fold site of O, with 1 O at 1.32 Å, 1 Ge at 1.95 Å and 1 Hf at 2.31 Å. A 4-fold site of Ge is empty, 1.53 Å from the O, 1.65 Å from the Hf and 1.14 Å from the N. A 2-fold site of O is empty, 1.14 Å from the O, 3.30 Å from the Hf and 2.20 Å from the N. The two empty sites are 1.75 Å apart. Its largest moments, in μB, are 0.65 on N and 0.30 on O."}}, {"method": "HSE06", "charge": 1, "stable_for_fermi_levels_eV": [1.67, 2.17], "net_spin_μB": 2, "structure": "One Hf lies between the sites, with 4 O at 1.91 to 2.27 Å and 1 N at 2.36 Å. One N lies 0.48 Å from a 2-fold site of O, with 1 Ge at 1.90 Å and 1 Hf at 2.36 Å. A 4-fold site of Ge is empty, 1.02 Å from the Hf and 1.35 Å from the N. Those two atoms are 2.36 Å apart. Its largest moments, in μB, are 1.86 on N.", "energy_eV": {"HSE06": -11246.42}, "of_which_Kumagai_Oba_correction_eV": 0.426, "nearest_atoms": ["Hf 0.72 0.38 0.78", "N -0.75 -0.35 -0.91", "Ge -2.46 -0.38 -1.75", "O 2.03 0.35 -0.61", "O 0.06 -1.19 1.66", "O -0.62 1.76 0.86", "O 2.33 0.52 2.38"], "next_state_found": {"method": "HSE06", "higher_by_eV": {"HSE06": 0.48}, "net_spin_μB": 2, "structure": "One Hf lies on a 4-fold site of Ge, with 3 O at 1.90 to 1.91 Å and 1 N at 2.16 Å. One N lies 0.40 Å from a 2-fold site of O, with 1 Ge at 1.90 Å and 1 Hf at 2.16 Å. Those two atoms are 2.16 Å apart. Its largest moments, in μB, are 1.80 on N."}}, {"method": "HSE06", "charge": 0, "stable_for_fermi_levels_eV": [2.17, 3.61], "net_spin_μB": 1, "structure": "One Hf lies on a 4-fold site of Ge, with 3 O at 1.93 Å and 1 N at 2.05 Å. One N lies on a 2-fold site of O, with 1 Ge at 1.80 Å and 1 Hf at 2.05 Å. Those two atoms are 2.05 Å apart. Its largest moments, in μB, are 0.90 on N.", "energy_eV": {"HSE06": -11244.25}, "of_which_Kumagai_Oba_correction_eV": 0, "nearest_atoms": ["Hf 0.50 0.45 0.78", "N -0.50 -0.45 -0.78", "Ge -2.20 -0.15 -1.26", "O 0.23 -0.84 2.19", "O 2.27 0.65 0.03", "O -0.30 2.11 1.36"], "next_state_found": {"method": "HSE06", "higher_by_eV": {"HSE06": 0.06}, "net_spin_μB": 1, "structure": "One Hf lies on a 4-fold site of Ge, with 3 O at 1.92 to 1.93 Å and 1 N at 2.05 Å. One N lies 0.33 Å from a 2-fold site of O, with 1 Ge at 1.80 Å and 1 Hf at 2.05 Å. Those two atoms are 2.05 Å apart. Its largest moments, in μB, are 0.90 on N."}}, {"method": "HSE06", "charge": -1, "stable_for_fermi_levels_eV": [3.61, 5.47], "net_spin_μB": 0, "structure": "One Hf lies on a 4-fold site of Ge, with 1 N at 1.92 Å and 3 O at 1.97 Å. One N lies 0.31 Å from a 2-fold site of O, with 1 Ge at 1.73 Å and 1 Hf at 1.92 Å. Those two atoms are 1.92 Å apart.", "energy_eV": {"HSE06": -11240.636}, "of_which_Kumagai_Oba_correction_eV": 0.115, "nearest_atoms": ["Hf 0.35 -0.86 -0.24", "N -0.35 0.86 0.24", "Ge -1.36 1.08 1.62", "O 2.19 -0.64 -0.89", "O -0.66 -1.67 -1.73", "O 0.12 -2.09 1.29"], "next_state_found": {"method": "HSE06", "higher_by_eV": {"HSE06": 0.05}, "net_spin_μB": 0, "structure": "One Hf lies on a 4-fold site of Ge, with 1 N at 1.91 Å and 3 O at 1.97 to 1.98 Å. One N lies on a 2-fold site of O, with 1 Ge at 1.72 Å and 1 Hf at 1.91 Å. Those two atoms are 1.91 Å apart."}}], "search": {"charges_tried": [-3, -2, -1, 0, 1, 2, 3], "r2SCAN_relaxations_in_the_small_cell": 283, "r2SCAN_relaxations_in_the_main_cell": 29, "HSE06_relaxations": 17}, "host_crystal": {"lattice": "relaxed in r²SCAN", "primitive_cell_Å": ["4.9865 0.0000 0.0000", "-2.4932 4.3184 0.0000", "0.0000 0.0000 5.6772"], "atoms_Å": ["Ge 2.2495 0.0000 1.8924", "Ge -1.1247 1.9481 3.7848", "Ge 1.3685 2.3703 0.0000", "O -1.2737 3.0090 2.4028", "O 0.5242 1.7109 4.2952", "O 0.7495 3.9169 0.5104", "O 3.2427 0.4015 3.2744", "O 1.2196 1.3094 1.3820", "O 3.0174 2.6075 5.1668"], "static_permittivity_in_r2SCAN_xx_yy_zz": [5.9, 5.9, 6.0], "supercells": {"small": {"atoms": 72, "nearest_image_Å": 10.3}, "main": {"atoms": 126, "nearest_image_Å": 12.4, "matrix": [[0, 1, -2], [2, -1, 0], [-3, -2, 0]], "k_point": [0.23, 0.353, -0.208]}, "large": {"atoms": 270, "nearest_image_Å": 16}}}, "notes_on_the_results": {"notes_with_values_in_HSE06_unless_they_name_another_method": ["Hf_Ge–N_O(+2) has a state in which atoms of the host have joined or left their sites, which isn't counted, whether the host or a guest holds the further holes. It would lie under the less positive charges for a Fermi level below 2.03 eV. The state that is given lies 0.36 eV above it.", "Hf_Ge–N_O(+3) has a state in which atoms of the host have joined or left their sites, which isn't counted, whether the host or a guest holds the further holes. It would lie under the less positive charges for a Fermi level below 1.83 eV.", "N_O(+2) has more of the host's atoms off their sites than at -1, so its further carriers may be held by the rearranged host as much as by the defect.", "N_O(+2) has a state in which atoms of the host have joined or left their sites, which isn't counted, whether the host or a guest holds the further holes. It would lie under the less positive charges for a Fermi level below 1.73 eV. The state that is given lies 0.89 eV above it.", "N_O(+3) has a state in which atoms of the host have joined or left their sites, which isn't counted, whether the host or a guest holds the further holes. It would lie under the less positive charges for a Fermi level below 1.61 eV.", "In HSE06 the host traps a hole by itself, 0.03 eV from the band's edge, so a further one that a defect holds no more than 0.05 eV deeper isn't counted."]}, "run_times": ["search of many r²SCAN relaxations, four at a time, in the small cell, 9 runs (72 atoms): 449 to 1,960 s each on 16 vCPUs (AMD EPYC).", "r²SCAN relaxation, in the main cell, 34 runs: 32 to 421 s each on 8 vCPUs (AMD EPYC).", "HSE06 band edges, in the primitive cell (9 atoms): 16 s on 32 vCPUs (AMD EPYC).", "r²SCAN band edges, in the primitive cell, 2 runs (9 atoms): 5 to 15 s each on 32 vCPUs (AMD EPYC).", "HSE06 relaxation, in the main cell, 18 runs: 5 to 28 s each on one H100.", "r²SCAN relaxation, in the large cell, 5 runs: 4 to 11 s each on one H100.", "PBE0 relaxation, in the main cell, 5 runs: 5 to 9 s each on one H100.", "PBE0 band edges, in the primitive cell (9 atoms): 15 s on 32 vCPUs (AMD EPYC)."]}